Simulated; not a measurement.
{"formula": "AgTe", "space_group": "Pnma", "property": "the gap and the moments in a hybrid functional", "method": {"name": "a hybrid functional, starting from the crystal as relaxed in r²SCAN+rVV10", "program": "dft", "settings": {"hybrid": "r2SCAN0"}, "run_in": "r²SCAN0", "as_run": ["The DFT code calculated the crystal as relaxed in r²SCAN+rVV10, with no atom moved, in r²SCAN0, which has 25% exact exchange at every range, with the rest of exchange and correlation from r²SCAN."], "in_general": "Bands and any moments are made self-consistent in the hybrid from the ground state's magnetic order, with atoms held and without spin–orbit coupling. The less a crystal screens, the more exact exchange it needs. In our tests against 125 nonmagnetic solids' measured gaps, HSE06 was mostly nearer where PBE0 gave under 5 eV, which averaged 0.5 too wide. PBE0 was nearer above. Beyond 6.5 eV both fell short. The DFT code gives the levels and the moments, and our own scripts find the band edges among them.", "caveats": ["Spin–orbit coupling, which is left out, may narrow this gap. In our tests on 257 tellurides, pooled over methods from PBE and r²SCAN to hybrids and G₀W₀, it took 0.2 eV off the gap in the median, and up to 0.6."]}, "notes": ["The DFT code calculated the crystal as relaxed in r²SCAN+rVV10, with no atom moved, in r²SCAN0, which has 25% exact exchange at every range, with the rest of exchange and correlation from r²SCAN."], "structure": {"cell": {"a": 19.889, "b": 8.942, "c": 4.656}, "sites": [["Ag", "4c", 0.0579, 0.25, 0.2106], ["Ag", "4c", 0.3457, 0.25, 0.2152], ["Ag", "8d", 0.0688, 0.0039, 0.6088], ["Te", "4c", 0.2402, 0.25, 0.8106], ["Te", "4c", 0.4747, 0.25, 0.7989], ["Te", "8d", 0.1586, 0.0227, 0.069]], "relaxed_in": "r²SCAN+rVV10", "starting_structure": "a measured one from the Crystallography Open Database"}, "values": {"band_gap_by_r²SCAN0_in_eV": 1.59}, "notes_on_the_results": {"notes": ["Band gap (r²SCAN0): 1.59 eV, indirect, from a point near k = (0, 0, 0.11) to Γ. At their nearest, the two edges' k-points lie 0.15 Å⁻¹ apart. The least direct gap is 1.61 eV, at Γ. Spin–orbit coupling, which is left out, may narrow this gap. In our tests on 257 tellurides, pooled over methods from PBE and r²SCAN to hybrids and G₀W₀, it took 0.2 eV off the gap in the median, and up to 0.6. r²SCAN+rVV10's own gap is 0.54 eV, and its least direct gap is 0.57 eV. Here k is in the reciprocal axes of the conventional cell."]}, "run_times": {"this_calculation": ["r²SCAN0 single point (32 atoms, 15 k-points): 72 s on 32 vCPUs (Intel Xeon).", "r²SCAN0 single point with band energies (32 atoms, 15 k-points, bands at 9 k-points): 2.0 min on 32 vCPUs (AMD EPYC).", "Together these used 1.7 vCPU-hours."]}}